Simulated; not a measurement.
{"formula": "BaZrO3", "space_group": "Pm-3m", "property": "relaxed structure and ground state", "method": {"name": "PBEsol", "program": "dft", "in_general": "The crystal is relaxed with density functional theory in a plane-wave PAW code, using PBEsol, a GGA functional, with spin. DFT starts from a learned potential's guess (PET-MAD or PET-OMat) where that lies near the starting structure, and from the starting structure too where the guess goes far. A few collinear magnetic orders are tried wherever a moment survives, and the relaxation keeps the starting symmetry unless such an order lowers it. All this is at 0 K, for perfectly ordered crystals, without zero-point energy, spin–orbit coupling, a Hubbard U or long-range dispersion forces."}, "values": {"volume_Å3_per_atom": 14.61, "density_g_per_cm3": 6.28, "formation_energy_eV_per_atom": -3.379, "band_gap_eV": 3.17, "least_direct_gap_eV": 3.36, "magnetic_order": "none"}, "structure": {"cell": {"a": 4.181}, "sites": [["Ba", "1a", 0, 0, 0], ["Zr", "1b", 0.5, 0.5, 0.5], ["O", "3c", 0, 0.5, 0.5]], "relaxed_in": "PBEsol", "starting_structure": "a measured one from the Crystallography Open Database", "before_relaxation": {"space_group": "Pm-3m", "cell": {"a": 4.191}, "sites": [["Ba", "1a", 0, 0, 0], ["Zr", "1b", 0.5, 0.5, 0.5], ["O", "3c", 0, 0.5, 0.5]]}}, "measured": ["Measured at an unlisted temperature: a = 4.191 Å (Levin et al., Journal of Solid State Chemistry 175, 170, 2003; COD 1532743). The relaxed volume is 0.7% smaller."], "notes_on_the_results": {"notes": ["Relaxed BaZrO₃: space group Pm-3m, 5 atoms in the primitive cell, 14.61 Å³ per atom, 6.28 g/cm³", "Neighbours: Ba has 12 O at 2.96 Å [BaO₁₂ cuboctahedron]. Zr has 6 O at 2.09 Å [ZrO₆ octahedron]. O has 2 Zr at 2.09 Å (180° apart) and 4 Ba at 2.96 Å. The shortest Ba–Zr distance is 3.62 Å.", "Formation energy: −3.379 eV per atom, from bcc Ba (space group Im-3m), hcp Zr (space group P6_3/mmc) and O₂ molecules.", "Magnetism: no moments survive from a start with parallel spins.", "Band gap (PBEsol): 3.17 eV, indirect, from R to Γ. The least direct gap is 3.36 eV, at Γ."]}, "run_times": {"this_calculation": ["PBEsol single point, 2 runs (5 atoms): 1 s (500 k-points) and 13 s (128 k-points, spin-polarised) on 4 vCPUs (Intel Xeon).", "PBEsol relaxation (5 atoms, 128 k-points, 5 steps): 3 s on 4 vCPUs (Intel Xeon).", "PBEsol single point with band energies, 2 runs (5 atoms, 128 k-points): 2 s (bands at 49 k-points) and 3 s (bands at 4 k-points) on 4 vCPUs (Intel Xeon).", "Together these used 88 vCPU-seconds."]}}